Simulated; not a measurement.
{"step": "CH3CH2OH* → CH3CH2O* + H*", "covered_by": "CO*, 12 in the cell, or 10.7 a nm²", "face": "Mo(110)", "about": "Part of a network of reactions for the thermal atomic layer deposition of Mo on itself. The slab was cut from the crystal at rev-vdW-DF2's lattice (a = 3.149 Å), and is 6.7 Å thick, with its lowest 50% of atoms held. In rev-vdW-DF2's tests of this slab with Cl, CO and an adatom, a finer k-mesh than the energies' moved an energy of adsorption by up to 0.03 eV (1.5%), a wider cell (where the site was the same) by 0.02 eV (0.8%), and more held layers by 0.02 eV (0.9%), where the percentages are of those energies' mean size. ", "method": "Plane-wave PAW DFT in our DFT code. rev-vdW-DF2 made the structures and vibrations, from starts that learned potentials proposed, and r²SCAN+rVV10, optB88-vdW and RPBE are single points on those structures. optB88-vdW is close kin to rev-vdW-DF2, so their agreement shows little. RPBE has no dispersion, so it binds large fragments too weakly, to the slab and to each other. A star marks what is adsorbed. Energies are electronic, with no zero-point energy unless they say so. PET-MAD ran with D3 dispersion. The slab is Mo64, with its lowest 32 atoms held, in a cell of 1.12 nm² by 25 Å, with a dipole correction. Its k-mesh is 2×2 shifted for structures and 3×3 for energies, which are extrapolated from a Gaussian smearing of 0.2 eV. Each energy had a search for lower electronic states. rev-vdW-DF2's also tested for a magnet, and the other methods have spin only where it found one. In a bond or a structure the slab's atoms are marked (s) and the layer's (l), and z is from the slab's highest atom under the layer alone. Atoms count as bonded within 1.22 times the sum of their covalent radii plus 0.1 Å, and hollows of different stacking aren't told apart. Wavenumbers are with the slab held still, so by the reduced mass the stretch of a bond to one of its atoms is too low, by up to about half where that atom is much the lighter. The layer is held still too, so the stretch of a heavy atom's bond to one of its light atoms can be several times too low. The layer's copies are spectators, and whatever the equation names is added to them. Every structure has that same count, which stay whole on the slab but are arranged anew, and its energy is taken against the layer alone, as its own search arranged it, which needn't be the lowest way. What is added can squeeze the spectators into the rest of a small cell, which can cost more than on a wide face at this coverage. Only a metal atom that is added, bare or in a complex, may bond to spectators, and not if one of its ligands is their like. Any other bond to one counts as another species, and so as another step. Whether such a layer would form, or last at a process's temperature, isn't tested here. Each reactant and product is at its lowest found, in a cell of its own with the whole layer.", "the_layer_alone_in_rev-vdW-DF2": {"copies_by_their_bonds": {"C to 1 Mo": 8, "C to 3 Mo": 4}}, "search": "The learned potential PET-MAD began 18 scans and 40 guesses with the bonds half made, tried tops in 64 further arrangements of the spectators, and refined the lowest. DFT tried 3 of its lowest paths, and a lower one may exist. Moves between sites, of the spectators too, are taken to be faster than the step.", "known_errors": ["Against 15 barriers of small molecules on Ru, Rh, Ir and NiAl, derived from measurements (three are those of functionals that match molecular beams, one of them RPBE), the mean absolute error was 0.41 eV (46% of the mean size) in rev-vdW-DF2, 0.50 (55%) in r²SCAN+rVV10, 0.35 (39%) in optB88-vdW and 0.16 (18%) in RPBE. On average rev-vdW-DF2 put the 7 from the gas 0.56 eV (77%) too low, the 5 splittings on the surface 0.29 eV (31%) too low and the 3 recombinations 0.28 eV (22%) too high. In rev-vdW-DF2, 29 differences between them of over 0.2 eV (0.87 on average) were 58% off, and 86% had the right sign. So rev-vdW-DF2 missed our pass mark (0.2 eV and 25%, with differences under 50% off and 85% right in sign). RPBE met it. Trends between faces are barely tested. No measured case had a halogen, a precursor or a large ligand, or was on Mo or a silicide.", "That check is of clean faces. Among spectators only two values were checked, water's binding among O on Ru and CO's barrier to burning among O on Rh (with 0.44 of a layer, against the measured 0.5), and the mean absolute error was 0.18 eV (20% of the mean size) in rev-vdW-DF2, 0.33 (37%) in r²SCAN+rVV10, 0.18 (21%) in optB88-vdW and 0.27 (30%) in RPBE. These are too few for a pass.", "A lower arrangement may exist. A fragment that is no step's reactant has seldom had such a start.", "Of 161 random states and tops on covered faces, a search twice as long from another seed found one lower by over 0.1 eV for 29 (18%), by 1.12 eV at most, and only a higher one for 25. It found one for 1 of the 2 that had none.", "In 14 random cases with no spin in the narrower cells, VASP's r²SCAN+rVV10 gave the saddles' heights over their two ends within 0.008 eV of this program's on average (1.0% of their mean size), and 0.04 eV at worst."], "outcome": "The top is a saddle that was converged on DFT's forces, with a negative curvature along its mode. DFT relaxations from its two sides gave the structures before and after it. Those could stop at 0.05 eV/Å, so either may be a shelf and no true minimum.", "top_above_the_reactants_eV": {"covered": {"rev-vdW-DF2": 0.47, "r²SCAN+rVV10": 0.41, "optB88-vdW": 0.5, "RPBE": 0.62, "range": "0.21 eV, 42% of their mean size (0.09 eV without RPBE)"}, "clean": {"rev-vdW-DF2": 0.24, "r²SCAN+rVV10": 0.26, "optB88-vdW": 0.26, "RPBE": 0.29}}, "top_above_the_free_molecule_eV": {"covered": {"rev-vdW-DF2": -0.02, "r²SCAN+rVV10": -0.32, "optB88-vdW": 0.04, "RPBE": 1.67, "range": "1.99 eV, 388% of their mean size (0.36 eV without RPBE)", "signs": "differ"}, "clean": {"rev-vdW-DF2": -0.69, "r²SCAN+rVV10": -0.82, "optB88-vdW": -0.7, "RPBE": 0.15}}, "top_above_the_products_eV": {"covered": {"rev-vdW-DF2": 1.5, "r²SCAN+rVV10": 1.6, "optB88-vdW": 1.5, "RPBE": 1.25, "range": "0.35 eV, 24% of their mean size (0.10 eV without RPBE)"}, "clean": {"rev-vdW-DF2": 1.84, "r²SCAN+rVV10": 1.98, "optB88-vdW": 1.89, "RPBE": 1.69}}, "reaction_energy_eV": {"covered": {"rev-vdW-DF2": -1.03, "r²SCAN+rVV10": -1.19, "optB88-vdW": -1.0, "RPBE": -0.63, "range": "0.56 eV, 58% of their mean size (0.19 eV without RPBE)", "signs": "agree"}, "clean": {"rev-vdW-DF2": -1.61, "r²SCAN+rVV10": -1.72, "optB88-vdW": -1.63, "RPBE": -1.41}}, "rise_of_the_top_from_the_clean_face_eV": {"rev-vdW-DF2": 0.67, "r²SCAN+rVV10": 0.51, "optB88-vdW": 0.74, "RPBE": 1.53, "range": "1.02 eV, 118% of their mean size (0.23 eV without RPBE)", "signs": "agree"}, "rates": {"about": "By transition-state theory, at kT/h over the highest in free energy of the top and the two sides, with no tunnelling, diffusion or count of equivalent paths. Where two fragments meet, a constant is per site, and is to be multiplied by both coverages. The adsorbate's atoms vibrate harmonically on a rigid slab, with imaginary modes and those under 50 cm⁻¹ raised to that, which understates the entropy of what is loosely bound. They leave out the layer's own vibrations and the entropy of its arrangements.", "°C": [200, 300, 400], "forward": {"rev-vdW-DF2_zero_point_change_to_the_top_eV": -0.2, "rev-vdW-DF2_prefactor_over_the_top_at_300_°C_per_s": "6.6e+12", "log10_rate_constant_per_s": {"rev-vdW-DF2": [9.8, 10.4, 10.8], "r²SCAN+rVV10": [10.5, 11.0, 11.3], "optB88-vdW": [9.6, 10.2, 10.6], "RPBE": [8.3, 9.1, 9.7], "range": [2.2, 1.9, 1.6], "range_without_RPBE": [0.9, 0.8, 0.7]}}, "backward": {"rev-vdW-DF2_zero_point_change_to_the_top_eV": -0.08, "rev-vdW-DF2_prefactor_over_the_top_at_300_°C_per_s": "2.4e+13", "log10_rate_constant_per_s": {"rev-vdW-DF2": [-1.8, 0.9, 2.8], "r²SCAN+rVV10": [-2.9, 0.1, 2.1], "optB88-vdW": [-1.8, 1.0, 2.9], "RPBE": [0.9, 3.1, 4.7], "range": [3.8, 3.0, 2.6], "range_without_RPBE": [1.1, 0.9, 0.8]}}, "from_the_gas": {"about": "Of an ideal gas that is trapped at every collision, and then either leaves or takes this step, on 15 sites a nm². It assumes a free way to where the path begins, which may be a ready hole in the layer, so the real chance may be orders of magnitude lower.", "collisions_per_site_and_s_at_10_Pa": [12000.0, 11000.0, 10000.0], "log10_chance_per_collision_if_the_way_in_is_free": {"rev-vdW-DF2": [-3.8, -3.9, -4.0], "r²SCAN+rVV10": [-0.8, -1.4, -1.8], "optB88-vdW": [-4.5, -4.5, -4.4], "RPBE": [-21.9, -18.8, -16.7], "range": [21.1, 17.4, 14.9], "range_without_RPBE": [3.7, 3.1, 2.6]}}}, "in_rev-vdW-DF2": {"apart": {"CH3CH2OH*": "O to 1 Mo", "CH3CH2O*": "O to 3 Mo", "H*": "H to 3 Mo"}, "along_the_path": {"before": {"eV_against_the_top_on_the_structures_mesh": -0.29, "parting_O8–H9_Å": 0.98, "bonded": "O to 1 Mo"}, "top": {"eV_against_the_top_on_the_structures_mesh": 0.0, "parting_O8–H9_Å": 1.21, "bonded": "O to 2 Mo; H to 2 Mo"}, "after": {"eV_against_the_top_on_the_structures_mesh": -1.43, "parting_O8–H9_Å": 2.75, "bonded": "O to 3 Mo; H to 3 Mo"}}, "at_the_top": {"bonds_to_the_slab_Å": {"O8–Mo(s)": [2.34, 2.36], "H9–Mo(s)": [2.15, 2.16]}, "own_bonds_Å": {"C1–H2": 1.1, "C1–H3": 1.09, "C1–H4": 1.1, "C1–C5": 1.5, "C5–H6": 1.09, "C5–H7": 1.1, "C5–O8": 1.52, "O8–H9": 1.21}, "bader_charge_e": -0.23, "bader_charges_e": {"C1": 0.03, "H2": 0.03, "H3": 0.05, "H4": 0.03, "C5": 0.34, "H6": 0.09, "H7": 0.05, "O8": -1.04, "H9": 0.2}, "work_function_eV": {"the_layer_alone": 6.63, "with_it": 6.17}, "wavenumbers_cm-1": "1012i 117 134 184 193 237 266 323 455 693 794 854 954 1077 1101 1228 1287 1349 1368 1427 1433 1451 2960 3011 3026 3084 3100", "to_the_nearest_spectators_Å": ["H6–O(l) 2.15", "H9–C(l) 2.33", "H3–O(l) 2.35"], "structure_Å": "C1 0.00 0.00 4.09; H2 0.05 0.50 5.07; H3 0.29 -1.05 4.22; H4 -1.05 0.06 3.76; C5 0.94 0.75 3.19; H6 1.99 0.58 3.44; H7 0.73 1.83 3.20; O8 0.82 0.36 1.72; H9 -0.22 0.83 1.32; Mo(s) 2.03 -0.68 -0.02; Mo(s) 1.10 1.87 -0.05; Mo(s) -0.73 -0.70 -0.11; O(l) 4.01 0.06 2.94; C(l) -1.92 2.28 1.93; O(l) -0.93 -2.44 2.78"}}, "notes": ["In RPBE the reactant lies above the free molecule at this structure, so barriers and rates from that state mean little there."], "doubts": ["The barrier to getting through the layer from the gas has no estimate here, and may be what limits this step."], "run_times": ["a search for a fragment's layers with the learned potential PET-MAD (104 atoms): 2,762 s on 16 vCPUs (AMD EPYC).", "anneals by molecular dynamics, and relaxations with a learned potential, and not DFT (88 atoms): 91 s on one shared H100.", "relaxations with a learned potential, and not DFT (88 atoms): 1 s on one shared H100.", "rev-vdW-DF2 relaxation of a slab in our DFT code, 4 runs (88 atoms): 81 to 189 s each on 16 vCPUs (AMD EPYC).", "rev-vdW-DF2 single point on a slab in our DFT code, with a search for lower electronic states, 4 runs (88 to 97 atoms): 43 to 470 s each on 16 vCPUs (AMD EPYC, Intel Xeon).", "a search for a fragment's poses with the learned potential PET-MAD (73 atoms): 307 s on 16 vCPUs (AMD EPYC).", "a search for a step's saddles with the learned potential PET-MAD, 2 runs (73 to 97 atoms): 911 to 974 s each on 16 vCPUs (AMD EPYC, Intel Xeon).", "a search for a fragment's poses among spectators with the learned potential PET-MAD (97 atoms): 463 s on 16 vCPUs (AMD EPYC).", "rev-vdW-DF2 search for a saddle and its ends in our DFT code, with the learned potential PET-MAD choosing the steps (97 atoms): 2,037 s on 16 vCPUs (Intel Xeon).", "r²SCAN+rVV10 single point on a slab in our DFT code, with a search for lower electronic states, 2 runs (88 to 97 atoms): 198 to 214 s each on 16 vCPUs (AMD EPYC).", "optB88-vdW single point on a slab in our DFT code, with a search for lower electronic states, 2 runs (88 to 97 atoms): 62 to 65 s each on 16 vCPUs (AMD EPYC).", "RPBE single point on a slab in our DFT code, with a search for lower electronic states, 2 runs (88 to 97 atoms): 53 to 80 s each on 16 vCPUs (AMD EPYC).", "rev-vdW-DF2 force constants of an adsorbate by finite differences in our DFT code, 2 runs (97 atoms): 564 to 623 s each on 16 vCPUs (AMD EPYC)."]}